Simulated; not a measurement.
{"formula": "Dy2O3", "space_group": "P-3m1", "property": "large polarons", "method": {"name": "r²SCAN, by Fröhlich's model and Feynman's solution of it, from the band masses, the Born charges and the vibrations at Γ", "program": "our DFT code", "known_error": "In our tests on six simple semiconductors and halides, the electrons' coupling lay within 20% of the value that follows from measurements in five (listed by Devreese, arXiv:cond-mat/0004497) and was half of it in CuCl (whose measured phonon we took from memory), and holes, edges of d or f bands and compounds of Pb, Bi or Po weren't tested; none of those tests used our PAW files with 4f in the core."}, "notes": ["With 4f held in the core, the band edges are those of the other electrons, and the real crystal may have a 4f level between them.", "Masses are in electron masses, at the polar phonons' energy from each band edge, and α is the Fröhlich coupling. The model leaves out short-range forces, which can trap a carrier whatever its α.", "The remaining notes are on the crystal's structure and ground state.", "Dy is calculated as trivalent, with its 4f electrons held in the core, so their moment and levels are left out. Its PAW file is pslibrary's, regenerated with an added f projector that was set by agreement with VASP.", "The gap in r²SCAN is usually too narrow, but the 4f levels that are left out, above all Pr's and Tb's, can really lie inside a wide gap, and make the real one narrower still."], "caution": "The crystal's structure or ground state is in some doubt; see the notes after the results.", "values": {"electron_frohlich_coupling": 2.4, "electron_polaron_binding_meV": 163, "electron_polaron_mass_m_e": 1.3, "hole_frohlich_coupling": 2.83, "hole_polaron_binding_meV": 194, "hole_polaron_mass_m_e": 2.3, "mean_longitudinal_polar_phonon_meV": 66}, "structure": {"cell": {"a": 3.656, "c": 5.808}, "sites": [["Dy", "2d", "1/3", "2/3", 0.2491], ["O", "1a", 0, 0, 0], ["O", "2d", "1/3", "2/3", 0.6459]], "relaxed_in": "r²SCAN", "starting_structure": "a calculated one from the Open Quantum Materials Database"}, "ground_state": {"method": "r²SCAN", "program": "our DFT code", "energy_above_hull_meV_per_atom": 44, "magnetic_order_without_4f_moments": "none"}, "notes_on_the_results": {"notes": ["ε∞ is 4.17 and ε₀ is 18.7, and 1/ε∞ − 1/ε₀, as a mean over directions, is 0.186. The longitudinal polar modes that screen most lie between 44 and 78 meV.", "Electrons, at K: the conductivity mass is 0.81, and α uses ⟨√m⟩² = 0.79. Summed over the polar modes, α is 2.40, and with a mean phonon of 66 meV the length √(ħ/2mω) is 8.6 Å. The polaron is bound by 163 meV, and its mass is 1.3.", "Holes, at Γ: the conductivity mass is 1.2, and α uses ⟨√m⟩² = 1.1. Summed over the polar modes, α is 2.83, and with a mean phonon of 66 meV the length √(ħ/2mω) is 7.2 Å. The polaron is bound by 194 meV, and its mass is 2.3. With the band's anisotropy, the coupling adds to the polaron's mass, to first order, as α = 3.14 would in a round band. By direction and band, the masses run from about 0.53 to 1.7 or more, so one mass stands for them only roughly.", "Each band within 0.12 eV of an edge is calculated out to 0.4 Å⁻¹ from it, and interpolated smoothly between the calculated directions. The conductivity mass is from the carriers' mean squared speed in those bands, by Boltzmann's weights. Their kT is set to two fifths of the phonons' energy, so that a parabolic band's current would be carried at that energy.", "For the coupling and the range of masses, a band is taken as a parabola in each direction, which understates α and the polaron's mass where it flattens further out. Where it doesn't reach the phonons' energy, the parabola is fitted where it comes nearest to that, and is rough. In the coupling, a split-off band counts by its Boltzmann factor at 300 K, or is left out if it's over 0.04 eV away and flat in some direction. A polaron's mass is the conductivity mass times the factor that Feynman's whole solution gives for the ellipsoid that best fits its band.", "The remaining notes are on the crystal's structure and ground state.", "The crystal lies 44 meV per atom above another structure of this formula, one from the Materials Project in space group Ia-3."]}, "run_times": {"this_property": ["Our DFT code, r²SCAN DFPT Γ-point phonons, permittivity and Born charges with their ground state (5 atoms, 196 k-points, 256-point k-mesh for the field's response in a reduced basis): 90 s on 4 vCPUs (AMD EPYC).", "Our DFT code, r²SCAN single point with band energies, 3 runs (5 atoms, 196 k-points): from 5 s (bands at 71 k-points) to 6 s (bands at 56 k-points) on 4 vCPUs (AMD EPYC), summing to 16 s.", "Together these used 7.1 vCPU-minutes."]}}